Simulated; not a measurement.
{"material": "GeI₂ on BiClTe", "family": "stacked monolayers of unlike semiconductors", "design": {"first": "BiClTe", "second": "GeI2"}, "what": "The band offsets of one monolayer on another. The barrier for an electron is the second sheet's conduction edge less the first's, and for a hole the first's valence edge less the second's. Where a sheet's two faces are of different elements, the one named last faces the other sheet. A polar sheet's free structure may be given either way up. No sheet's stability was tested. Structures are Cartesian, in Å.", "method": "The programs are VASP 6.6.1 (our patched build r9) and our DFT code, both without spin polarisation. Each free sheet is relaxed in r²SCAN+rVV10 in VASP, within its structure type, after a rough relaxation in PBEsol. Its band edges against the vacuum are from HSE06 in VASP, plus a shift by spin–orbit coupling. Its r²SCAN edges, which are given for comparison, are also VASP's, without the coupling. For BiClTe, the spin–orbit shift is the difference between HSE06's bands with and without the coupling, in our DFT code. That sheet's bands are then interpolated onto a finer k-mesh, with the help of r²SCAN's bands with the coupling, also from our DFT code. The rise in the vacuum level across BiClTe is from HSE06 in VASP, plus what the coupling adds to it in our DFT code's HSE06. For GeI₂, the spin–orbit shift is from r²SCAN in VASP. A slightly strained common cell gives the spacing, the binding and the dipole that joining makes, which is added to the offsets. The stack is relaxed in r²SCAN+rVV10 in VASP, with no dipole correction. Its binding and dipole are from single points in r²SCAN+rVV10 in our DFT code, with a dipole correction and without spin–orbit coupling. The common cell stands for a twisted or incommensurate stack, on which the spacing and binding depend. The sheets' mixing of states and screening of each other are left out, as are excitons, and an alloy is one ordered cell. The check against measurements used only VASP, with spin–orbit shifts from r²SCAN, so the steps in our DFT code are untested against measurement.", "check_against_measurements": {"summary": "No barrier for electrons was scored against a measurement in this family. Five between dichalcogenides of Mo, W or Pt were missed by 0.07 eV on average (Baranowski 2017, Li 2021, Catanzaro 2023, Zhao 2024, Zhang 2025). The one that was found for another sheet, from MoS₂ into BN, is converted from two measurements for holes that disagree (Xing 2020, Huberich 2026), and the calculation is 1.3 eV under their mean. The barrier for holes failed its check, mostly through doubtful measurements that it missed by up to 2.8 eV, as from WSe₂ into SnS₂ (Zribi 2019). It was 0.4 to 0.5 eV too small into BN from three dichalcogenides (Ulstrup 2019, Sushko 2020, Magorrian 2022), and 0.4 too large from MoSe₂ into PbI₂ (Xiao 2020). From WS₂ into GaS it is 0.97 eV, against 0.58 for stoichiometric GaS and 0.92 for a sulphur-poor film (Lu 2021). The least change below is a guess from those misses. No binding energy was checked.", "properties": {"barrier for electrons": {"bar": "unchecked", "least_change_taken_as_resolved": "0.6 eV"}}, "failed": {"barrier for holes": "an error in a change of 1.12 eV, against a bar of 0.35 and 1.07 for predicting no change, mostly through three doubtful measurements among nine"}}, "caution": "Some of these results are doubtful; see the notes after them.", "first": {"name": "BiClTe", "formula": "BiTeCl", "structure_type": "octahedra, like CdI₂", "edges_against_the_facing_vacuum_eV": {"r2SCAN": {"valence": -6.131, "conduction": -3.958}, "HSE06": {"valence": -6.347, "conduction": -3.876}, "HSE06_with_spin_orbit_shift": {"valence": -5.883, "conduction": -4.546}}, "edges_in_this_cell's_zone": ["Γ", "Γ"], "gap_eV": 1.337, "least_direct_gap_eV": 1.337, "vacuum_rise_from_far_to_facing_side_eV": -1.3, "before_relaxing": {"symbols": ["Cl", "Bi", "Te"], "cell": [[3.7752, 0.0, 0.0], [-1.8876, 3.269419, 0.0], [0.0, 0.0, 17.550974]], "positions": [[0.0, 2.179613, 7.0], [0.0, 0.0, 8.489593], [1.8876, 1.089806, 10.550974]]}, "relaxed": {"symbols": ["Cl", "Bi", "Te"], "cell": [[4.247868, 0.0, 0.0], [-2.123934, 3.678762, 0.0], [0.0, 0.0, 17.38931]], "positions": [[-0.0, 2.452508, 7.0], [-0.0, 0.0, 8.623537], [2.123934, 1.226254, 10.38931]]}}, "second": {"name": "GeI2", "formula": "GeI2", "structure_type": "octahedra, like CdI₂", "edges_against_the_facing_vacuum_eV": {"r2SCAN": {"valence": -6.037, "conduction": -3.591}, "HSE06": {"valence": -6.323, "conduction": -3.517}, "HSE06_with_spin_orbit_shift": {"valence": -6.225, "conduction": -3.56}}, "edges_in_this_cell's_zone": ["0.31 Å⁻¹ from Γ", "Γ"], "gap_eV": 2.665, "least_direct_gap_eV": 3.06, "vacuum_rise_from_far_to_facing_side_eV": -0.0, "before_relaxing": {"symbols": ["I", "Ge", "I"], "cell": [[3.7037, 0.0, 0.0], [-1.85185, 3.207498, 0.0], [0.0, 0.0, 16.922763]], "positions": [[-0.0, 2.138332, 7.0], [0.0, 0.0, 8.461381], [1.85185, 1.069166, 9.922763]]}, "relaxed": {"symbols": ["I", "Ge", "I"], "cell": [[4.22701, 0.0, 0.0], [-2.113505, 3.660698, 0.0], [0.0, 0.0, 17.496438]], "positions": [[-0.0, 2.440465, 7.0], [-0.0, 0.0, 8.748219], [2.113505, 1.220233, 10.496438]]}}, "alignment": "type I, with both carriers lowest in BiClTe", "barriers_from_first_into_second_eV": {"electron": 0.936, "hole": 0.392}, "stack": {"principal_strains": [[-0.0025, -0.0025], [0.0025, 0.0025]], "spacing_A": 3.737, "rigid_binding_meV_per_A2": 10.55, "rise_of_second_sheet_by_the_dipole_eV": -0.049, "before_relaxing": {"symbols": ["Cl", "Bi", "Te", "Cl", "Bi", "Te", "Cl", "Bi", "Te", "Cl", "Bi", "Te", "Cl", "Bi", "Te", "Cl", "Bi", "Te", "Cl", "Bi", "Te", "I", "Ge", "I", "I", "Ge", "I", "I", "Ge", "I", "I", "Ge", "I", "I", "Ge", "I", "I", "Ge", "I", "I", "Ge", "I"], "cell": [[11.211244, 0.0, 0.0], [5.605622, 9.709222, 0.0], [0.0, 0.0, 24.512748]], "positions": [[11.211244, 6.472815, 7.0], [13.613654, 6.935158, 8.623537], [12.012048, 8.784534, 10.38931], [8.008032, 3.698751, 7.0], [10.410441, 4.161095, 8.623537], [8.808835, 6.010471, 10.38931], [4.804819, 0.924688, 7.0], [7.207229, 1.387032, 8.623537], [5.605622, 3.236407, 10.38931], [7.207229, 7.859846, 7.0], [9.609638, 8.32219, 8.623537], [2.40241, 0.462344, 10.38931], [4.004016, 5.085783, 7.0], [6.406425, 5.548127, 8.623537], [4.804819, 7.397502, 10.38931], [12.012048, 2.311719, 7.0], [3.203213, 2.774063, 8.623537], [12.812851, 4.623439, 10.38931], [14.414457, 9.246878, 7.0], [0.0, 0.0, 8.623537], [9.609638, 1.849376, 10.38931], [11.521245, 6.642815, 17.512748], [13.122851, 8.49219, 15.764529], [10.720441, 8.954534, 14.01631], [10.720441, 2.48172, 17.512748], [12.322048, 4.331095, 15.764529], [9.919638, 4.793439, 14.01631], [7.517229, 5.255783, 17.512748], [9.118835, 7.105158, 15.764529], [6.716425, 7.567502, 14.01631], [6.716426, 1.094688, 17.512748], [8.318032, 2.944063, 15.764529], [5.915622, 3.406407, 14.01631], [3.513213, 3.868751, 17.512748], [5.114819, 5.718127, 15.764529], [13.923654, 6.18047, 14.01631], [8.318032, 9.416878, 17.512748], [4.314016, 1.557032, 15.764529], [1.911606, 2.019375, 14.01631], [15.52526, 8.029847, 17.512748], [0.31, 0.17, 15.764529], [9.118835, 0.632344, 14.01631]]}, "relaxed": {"symbols": ["Cl", "Bi", "Te", "Cl", "Bi", "Te", "Cl", "Bi", "Te", "Cl", "Bi", "Te", "Cl", "Bi", "Te", "Cl", "Bi", "Te", "Cl", "Bi", "Te", "I", "Ge", "I", "I", "Ge", "I", "I", "Ge", "I", "I", "Ge", "I", "I", "Ge", "I", "I", "Ge", "I", "I", "Ge", "I"], "cell": [[11.211244, 0.0, 0.0], [5.605622, 9.709222, 0.0], [0.0, 0.0, 24.62977]], "positions": [[11.212994, 6.475708, 7.0], [13.613961, 6.933758, 8.634707], [12.022923, 8.78276, 10.40176], [8.007178, 3.700907, 7.003113], [10.412363, 4.163468, 8.633557], [8.804469, 6.01426, 10.409597], [4.805766, 0.923357, 7.003159], [7.210221, 1.384634, 8.623907], [5.599615, 3.232794, 10.377171], [7.208098, 7.860839, 7.004466], [9.609114, 8.32041, 8.633628], [2.40671, 0.45438, 10.409987], [4.003913, 5.083237, 7.002874], [6.406354, 5.552993, 8.629083], [4.799118, 7.3978, 10.413842], [12.008413, 2.310873, 7.003363], [3.197574, 2.773119, 8.628325], [12.809522, 4.620471, 10.414041], [14.416557, 9.246359, 7.003895], [0.000775, -0.000785, 8.636576], [9.613671, 1.861481, 10.40204], [11.518975, 6.64285, 17.62977], [13.12777, 8.491813, 15.888288], [10.704609, 8.956997, 14.143979], [10.723359, 2.479859, 17.628006], [12.31974, 4.332085, 15.882618], [9.928592, 4.783828, 14.132924], [7.51692, 5.253169, 17.627869], [9.120908, 7.109955, 15.885951], [6.725306, 7.568592, 14.126617], [6.715168, 1.094834, 17.629], [8.31722, 2.942228, 15.892486], [5.924496, 3.410727, 14.177312], [3.516104, 3.871245, 17.628471], [5.112596, 5.720114, 15.889758], [13.925404, 6.186406, 14.128246], [8.316851, 9.41586, 17.626442], [4.31598, 1.553333, 15.891428], [1.907349, 2.032051, 14.134172], [15.524165, 8.032568, 17.627802], [0.305995, 0.167743, 15.887725], [9.11052, 0.615356, 14.142904]]}}, "notes_on_the_results": {"warnings": ["One barrier is too near zero for this method to settle the type of alignment."]}, "run_times": ["HSE06 bands of a free sheet in our DFT code, on 12×12 k-points (3 atoms): 20 s on 16 vCPUs (Intel Xeon).", "HSE06 bands of a free sheet with spin–orbit coupling in our DFT code, on 12×12 k-points (3 atoms): 348 s on 16 vCPUs (Intel Xeon).", "r²SCAN bands of a free sheet with spin–orbit coupling in our DFT code, on 24×24 k-points (3 atoms): 67 s on 16 vCPUs (AMD EPYC).", "single point in r²SCAN+rVV10, in our DFT code, 3 runs (21 to 42 atoms): 15 to 30 s each on 8 vCPUs (AMD EPYC)."]}